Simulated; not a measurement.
{"step": "SiH3N(CH3)2* → SiH2N(CH3)2* + H*", "covered_by": "F*, 12 in the cell, or 12.3 a nm²", "face": "CsCl-type RuSi(110)", "about": "Part of a network of reactions for the thermal atomic layer deposition of RuSi on itself. The slab was cut from the crystal at rev-vdW-DF2's lattice (a = 2.931 Å), and is 6.3 Å thick, with its lowest 50% of atoms held and Ru and Si outermost. In rev-vdW-DF2 it had the lowest surface energy of 8 endings of 5 low-index faces that aren't polar, each in its smallest cell, at chemical potentials midway between those of the film's equilibria with its two neighbouring solids. In rev-vdW-DF2's tests of this slab with Cl, CO and an adatom, a finer k-mesh than the energies' moved an energy of adsorption by up to 0.03 eV (1.5%), a wider cell (where the site was the same) by 0.02 eV (1.1%), and more held layers by 0.04 eV (2.2%), where the percentages are of those energies' mean size. The film is taken to be this form of the crystal, though it may grow in another, or be amorphous.", "method": "Plane-wave PAW DFT in our DFT code. rev-vdW-DF2 made the structures and vibrations, from starts that learned potentials proposed, and r²SCAN+rVV10, optB88-vdW and RPBE are single points on those structures. optB88-vdW is close kin to rev-vdW-DF2, so their agreement shows little. RPBE has no dispersion, so it binds large fragments too weakly, to the slab and to each other. A star marks what is adsorbed. Energies are electronic, with no zero-point energy unless they say so. PET-MAD ran with D3 dispersion. The slab is Ru32Si32, with its lowest 32 atoms held, in a cell of 0.97 nm² by 25 Å, with a dipole correction. Its k-mesh is 2×2 shifted for structures and 3×3 for energies, which are extrapolated from a Gaussian smearing of 0.2 eV. Each energy had a search for lower electronic states. rev-vdW-DF2's also tested for a magnet, and the other methods have spin only where it found one. In a bond or a structure the slab's atoms are marked (s) and the layer's (l), and z is from the slab's highest atom under the layer alone. Atoms count as bonded within 1.22 times the sum of their covalent radii plus 0.1 Å, and hollows of different stacking aren't told apart. Wavenumbers are with the slab held still, so by the reduced mass the stretch of a bond to one of its atoms is too low, by up to about half where that atom is much the lighter. The layer is held still too, so the stretch of a heavy atom's bond to one of its light atoms can be several times too low. The layer's copies are spectators, and whatever the equation names is added to them. Every structure has that same count, which stay whole on the slab but are arranged anew, and its energy is taken against the layer alone, as its own search arranged it, which needn't be the lowest way. What is added can squeeze the spectators into the rest of a small cell, which can cost more than on a wide face at this coverage. Only a metal atom that is added, bare or in a complex, may bond to spectators, and not if one of its ligands is their like. Any other bond to one counts as another species, and so as another step. Whether such a layer would form, or last at a process's temperature, isn't tested here. Each reactant and product is at its lowest found, in a cell of its own with the whole layer. But SiH3N(CH3)2* was sought by landing the free molecule, so a lower form may lie behind a barrier. A path may pass through such a form, and the values still count from the given one.", "the_layer_alone_in_rev-vdW-DF2": {"copies_by_their_bonds": {"F to 1 Si": 10, "F to 1 Ru and 1 Si": 2}, "it_rebuilds_the_face": "It moves atoms of the slab by up to about 1.7 Å."}, "search": "The learned potential PET-MAD began 18 scans and 40 guesses with the bonds half made, tried tops in 64 further arrangements of the spectators, and refined the lowest. DFT tried 2 of its lowest paths, and a lower one may exist. Moves between sites, of the spectators too, are taken to be faster than the step.", "known_errors": ["Against 15 barriers of small molecules on Ru, Rh, Ir and NiAl, derived from measurements (three are those of functionals that match molecular beams, one of them RPBE), the mean absolute error was 0.41 eV (46% of the mean size) in rev-vdW-DF2, 0.50 (55%) in r²SCAN+rVV10, 0.35 (39%) in optB88-vdW and 0.16 (18%) in RPBE. On average rev-vdW-DF2 put the 7 from the gas 0.56 eV (77%) too low, the 5 splittings on the surface 0.29 eV (31%) too low and the 3 recombinations 0.28 eV (22%) too high. In rev-vdW-DF2, 29 differences between them of over 0.2 eV (0.87 on average) were 58% off, and 86% had the right sign. So rev-vdW-DF2 missed our pass mark (0.2 eV and 25%, with differences under 50% off and 85% right in sign). RPBE met it. Trends between faces are barely tested. No measured case had a halogen, a precursor or a large ligand, or was on Mo or a silicide.", "That check is of clean faces. Among spectators only two values were checked, water's binding among O on Ru and CO's barrier to burning among O on Rh (with 0.44 of a layer, against the measured 0.5), and the mean absolute error was 0.18 eV (20% of the mean size) in rev-vdW-DF2, 0.33 (37%) in r²SCAN+rVV10, 0.18 (21%) in optB88-vdW and 0.27 (30%) in RPBE. These are too few for a pass.", "A lower arrangement may exist. A fragment that is no step's reactant has seldom had such a start.", "Of 161 random states and tops on covered faces, a search twice as long from another seed found one lower by over 0.1 eV for 29 (18%), by 1.12 eV at most, and only a higher one for 25. It found one for 1 of the 2 that had none.", "In 14 random cases with no spin in the narrower cells, VASP's r²SCAN+rVV10 gave the saddles' heights over their two ends within 0.008 eV of this program's on average (1.0% of their mean size), and 0.04 eV at worst."], "outcome": "The top is a saddle that was converged on DFT's forces, with a negative curvature along its mode. DFT relaxations from its two sides gave the structures before and after it. Those could stop at 0.05 eV/Å, so either may be a shelf and no true minimum.", "top_above_the_reactants_eV": {"covered": {"rev-vdW-DF2": 0.5, "r²SCAN+rVV10": 0.54, "optB88-vdW": 0.49, "RPBE": 0.49, "range": "0.05 eV, 10% of their mean size (0.05 eV without RPBE)"}, "clean": {"rev-vdW-DF2": 0.13, "r²SCAN+rVV10": 0.17, "optB88-vdW": 0.11, "RPBE": 0.16}}, "top_above_the_free_molecule_eV": {"covered": {"r²SCAN+rVV10": -1.01, "optB88-vdW": -0.91, "RPBE": 0.43, "signs": "differ, but only by RPBE's"}, "clean": {"rev-vdW-DF2": -1.97, "r²SCAN+rVV10": -2.15, "optB88-vdW": -1.83, "RPBE": -0.73}}, "rise_of_the_top_from_the_clean_face_eV": {"r²SCAN+rVV10": 1.14, "optB88-vdW": 0.92, "RPBE": 1.16, "signs": "agree"}, "rates": {"about": "By transition-state theory, at kT/h over the highest in free energy of the top and the two sides, with no tunnelling, diffusion or count of equivalent paths. Where two fragments meet, a constant is per site, and is to be multiplied by both coverages. The adsorbate's atoms vibrate harmonically on a rigid slab, with imaginary modes and those under 50 cm⁻¹ raised to that, which understates the entropy of what is loosely bound. They leave out the layer's own vibrations and the entropy of its arrangements. The products apart have no energy here, so no rise to them is counted.", "°C": [200, 300, 400], "forward": {"rev-vdW-DF2_zero_point_change_to_the_top_eV": -0.05, "rev-vdW-DF2_prefactor_over_the_top_at_300_°C_per_s": "1.2e+13", "log10_rate_constant_per_s": {"rev-vdW-DF2": [8.3, 9.2, 9.8], "r²SCAN+rVV10": [7.8, 8.8, 9.4], "optB88-vdW": [8.3, 9.2, 9.8], "RPBE": [8.3, 9.2, 9.8], "range": [0.5, 0.4, 0.4], "range_without_RPBE": [0.5, 0.4, 0.4]}}, "from_the_gas": {"about": "Of an ideal gas that is trapped at every collision, and then either leaves or takes this step, on 15 sites a nm². It assumes a free way to where the path begins, which may be a ready hole in the layer, so the real chance may be orders of magnitude lower.", "collisions_per_site_and_s_at_10_Pa": [9300.0, 8500.0, 7800.0], "log10_chance_per_collision_if_the_way_in_is_free": {"rev-vdW-DF2": [0.0, 0.0, 0.0], "r²SCAN+rVV10": [0.0, 0.0, 0.0], "optB88-vdW": [0.0, 0.0, 0.0], "RPBE": [-10.3, -9.3, -8.6], "range": [10.3, 9.3, 8.6], "range_without_RPBE": [0.0, 0.0, 0.0]}}}, "in_rev-vdW-DF2": {"apart": {"SiH3N(CH3)2*": "Si to 2 Ru and 1 Si; H to 1 Ru (×2)", "H*": "H to 2 Ru"}, "along_the_path": {"before": {"eV_against_the_top_on_the_structures_mesh": -0.49, "parting_Si10–H11_Å": 1.83, "bonded": "Si to 2 Ru and 1 Si; H to 1 Ru (×2)"}, "top": {"eV_against_the_top_on_the_structures_mesh": 0.0, "parting_Si10–H11_Å": 2.91, "bonded": "Si to 2 Ru and 1 Si; H to 1 Ru (×2)"}, "after": {"eV_against_the_top_on_the_structures_mesh": -0.05, "parting_Si10–H11_Å": 3.28, "bonded": "Si to 2 Ru and 1 Si; H to 2 Ru; H to 1 Ru"}}, "at_the_top": {"bonds_to_the_slab_Å": {"Si10–Ru(s)": [2.41, 2.69], "Si10–Si(s)": [2.87], "H11–Ru(s)": [1.67], "H12–Ru(s)": [1.66]}, "own_bonds_Å": {"C1–N5": 1.46, "N5–C6": 1.45, "N5–Si10": 1.72, "Si10–H12": 1.81, "Si10–H13": 1.48}, "bader_charge_e": 0.32, "bader_charges_e": {"C1": 0.33, "N5": -1.4, "C6": 0.36, "Si10": 1.94}, "work_function_eV": {"the_layer_alone": 6.87, "with_it": 5.78}, "wavenumbers_cm-1": "545i 52 64 93 169 181 201 220 244 306 354 408 462 650 714 877 922 953 979 1043 1068 1110 1161 1256 1395 1419 1422 1436 1439 1462 1699 1784 2184 2909 2916 2955 2962 3019 3113", "to_the_nearest_spectators_Å": ["H11–F(l) 1.98", "H12–F(l) 2.45", "H13–F(l) 2.48"], "structure_Å": "C1 0.00 0.00 3.18; H2 -1.05 -0.07 2.87; H3 0.41 -1.02 3.23; H4 0.05 0.45 4.18; N5 0.78 0.80 2.23; C6 2.15 0.99 2.65; H7 2.15 1.38 3.68; H8 2.71 0.04 2.64; H9 2.66 1.71 2.00; Si10 -0.02 1.26 0.78; H11 2.03 2.96 -0.38; H12 -0.56 -0.38 0.25; H13 -1.39 1.44 1.34; Si(s) -1.58 2.92 -0.97; Ru(s) 0.70 2.38 -1.22; Ru(s) -0.62 -0.19 -1.40; F(l) 3.69 2.02 0.18; F(l) -1.53 -2.62 0.51; F(l) -3.29 -0.06 0.80"}}, "doubts": ["The barrier to getting through the layer from the gas has no estimate here, and may be what limits this step.", "Some of these results are doubtful; see the notes after them."], "notes_on_the_results": {"doubts": ["SiH3N(CH3)2*, with the layer, moves an atom of the slab by about 1.97 Å, so it doesn't simply lie on the face as that was cut.", "In rev-vdW-DF2 1 of 6 starts of SiH3N(CH3)2* didn't stay as they were. The lowest of those became SiH2N(CH3)2* + H*, 0.65 eV above the given state, which may be short-lived.", "On PET-MAD 16 of 112 starts of SiH3N(CH3)2* broke up, so it may split where it reaches the slab, as most of those starts put it in a ready hole in the layer. Its state is only the lowest that stayed whole.", "On PET-MAD 52 of 112 starts of SiH3N(CH3)2* on the clean face broke up, so it may split as it lands. Its state is only the lowest that stayed whole.", "H*, with the layer, moves an atom of the slab by about 2.11 Å, so it doesn't simply lie on the face as that was cut.", "In rev-vdW-DF2 2 of 5 starts of H* didn't stay as they were. The lowest of those moved an atom of the surface by 2.4 Å, 0.26 eV above the given state.", "The top, with the layer, moves an atom of the slab by about 1.99 Å, so it doesn't simply lie on the face as that was cut.", "The top is taken against the reactant's rearranged layer too."]}, "run_times": ["a search for a fragment's layers with the learned potential PET-MAD (84 atoms): 1,757 s on 16 vCPUs (AMD EPYC).", "anneals by molecular dynamics, and relaxations with a learned potential, and not DFT (76 atoms): 115 s on one shared H100.", "relaxations with a learned potential, and not DFT (76 atoms): 3 s on one shared H100.", "rev-vdW-DF2 relaxation of a slab in our DFT code, 5 runs (76 atoms): 64 to 122 s each on 16 vCPUs (AMD EPYC, Intel Xeon).", "rev-vdW-DF2 single point on a slab in our DFT code, with a search for lower electronic states, 6 runs (76 to 89 atoms): 35 to 651 s each on 16 vCPUs (AMD EPYC, Intel Xeon).", "a search for a fragment's poses with the learned potential PET-MAD (77 atoms): 728 s on 16 vCPUs (AMD EPYC).", "a search for a step's saddles with the learned potential PET-MAD, 2 runs (77 to 89 atoms): 771 to 1,570 s each on 16 vCPUs (AMD EPYC, Intel Xeon).", "a search for a fragment's poses among spectators with the learned potential PET-MAD (89 atoms): 2,419 s on 16 vCPUs (Intel Xeon).", "rev-vdW-DF2 search for a saddle and its ends in our DFT code, with the learned potential PET-MAD choosing the steps (89 atoms): 475 s on 16 vCPUs (AMD EPYC).", "r²SCAN+rVV10 single point on a slab in our DFT code, with a search for lower electronic states, 3 runs (76 to 89 atoms): 136 to 198 s each on 16 vCPUs (AMD EPYC, Intel Xeon).", "optB88-vdW single point on a slab in our DFT code, with a search for lower electronic states, 3 runs (76 to 89 atoms): 59 to 93 s each on 16 vCPUs (Intel Xeon).", "RPBE single point on a slab in our DFT code, with a search for lower electronic states, 3 runs (76 to 89 atoms): 21 to 69 s each on 16 vCPUs (AMD EPYC, Intel Xeon).", "rev-vdW-DF2 force constants of an adsorbate by finite differences in our DFT code, 3 runs (89 atoms): 250 to 345 s each on 16 vCPUs (AMD EPYC)."]}